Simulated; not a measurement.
{"formula": "Zr10CrSb5", "space_group": "I422", "property": "magnetic moments under pressure", "method": {"name": "r²SCAN, from cells of slightly less and more volume with the shape and atoms relaxed, at 0 K", "program": "dft", "known_error": "In our tests of r²SCAN on three strongly magnetic metals, the net moment's fall with pressure was within 12% of the measured one in two of them, but three times too small in YFe₂, and in 29 crystals whose d ln m/d ln V was 1 or more, another meta-GGA found no magnetic order in half, and typically differed by a factor of two in the rest."}, "notes": ["The values leave out spin–orbit coupling.", "The remaining notes are on the crystal's structure and ground state.", "r²SCAN puts the magnetic metals Cr, Fe and Co too low in energy beside many of their compounds, so one that has been made can seem unstable, most of all where that element is among its competing phases.", "r²SCAN can give a metal moments that are too large, or that the real one lacks, and can choose the wrong order."], "values": {"log_moment_slope_with_log_volume": 1.42, "hydrostatic_bulk_modulus_GPa": 114}, "structure": {"cell": {"a": 11.192, "c": 5.59}, "sites": [["Zr", "4c", 0, 0.5, 0], ["Zr", "16k", 0.0775, 0.2173, 0.7586], ["Cr", "2a", 0, 0, 0], ["Sb", "2b", 0, 0, 0.5], ["Sb", "8j", 0.3373, 0.8373, 0.25]], "relaxed_in": "r²SCAN", "starting_structure": "a calculated one from the Materials Project"}, "ground_state": {"method": "r²SCAN", "program": "dft", "energy_above_hull_meV_per_atom": 17, "magnetic_order": "antiferromagnetic"}, "notes_on_the_results": {"notes": ["With 2% less and more volume (steps of 0.02 in ln V), and the shape and atoms relaxed, in the same magnetic order, the pressure changes by +2.37 and −2.18 GPa, which is a bulk modulus of 114 GPa. Each 1% of volume changes a by 0.29% and c by 0.43%.", "The integral of the spin density's size, which is 0.34 μB per atom, changes by −2.82% when squeezed and by +2.85% when stretched, so d ln m/d ln V is 1.42."]}, "run_times": {"this_property": ["r²SCAN relaxation in a fixed cell, 5 runs (32 atoms, 160 k-points, spin-polarised): from 71 s (1 step) to 4.5 min (3 steps) on 16 vCPUs, summing to 15 min."]}}